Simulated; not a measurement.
{"formula": "Mg2AgIn8", "space_group": "P4/mmm", "property": "orbital make-up of the electronic states", "method": {"name": "r²SCAN, with Löwdin's projections of the states", "program": "our DFT code", "known_error": "In our tests on 61 crystals, our DFT code and VASP agreed within 0.05 eV on a centre and 1 point on a share nine times in ten, but another choice of orbitals often changes a share by 10 to 60% of itself, and typically moves a centre by 0.1 eV, or by 0.3 for an early metal's d and 0.7 for a metal's p."}, "notes": ["Our DFT code projects the states on free atoms' orbitals, made orthogonal by Löwdin's method, and our own script averages over energy, so counts and shares are approximate.", "A shell's centre is the mean energy of the middle 80% of its filled states, over all its element's atoms, and its marks are the means around their 10% and 90% points. Its count includes its share of the bonds, so a formally empty shell has one too.", "Energies are from the Fermi level, and states are counted down to −12 eV, or −17 for In 5s and In 5p. A shell may have gaps between its marks, so its centre is a mean and needn't be a level. Weight in a distant band can pull a mark far out, and the centre too.", "Densities of states are of both spins, and are converged to about 5%, except beside narrow peaks and in dips. Those at the Fermi level are averaged over about 0.1 eV, so beside a steep edge they take in its tail.", "The rest of the states lies in shells that aren't named, such as most elements' outer s, or in no orbital, as between the atoms. Most metals' empty p shells aren't projected on, so their neighbours' counts and shares take in part of that weight.", "These states are calculated without spin–orbit coupling, which would split In 5p."], "structure": {"cell": {"a": 4.596, "c": 12.707}, "sites": [["Mg", "2g", 0, 0, 0.3235], ["Ag", "1a", 0, 0, 0], ["In", "2e", 0, 0.5, 0.5], ["In", "2h", 0.5, 0.5, 0.3133], ["In", "4i", 0, 0.5, 0.1388]], "relaxed_in": "r²SCAN", "starting_structure": "a calculated one from the Alexandria database"}, "values": {"filled_shells": {"Ag 4d": {"electrons_per_atom": 9.7, "centre_eV": -5.52, "lower_mark_eV": -6.2, "upper_mark_eV": -4.6}, "In 5s": {"electrons_per_atom": 1.3, "centre_eV": -5.07, "lower_mark_eV": -8.6, "upper_mark_eV": -1.1}, "In 5p": {"electrons_per_atom": 2.1, "centre_eV": -3.4, "lower_mark_eV": -7.5, "upper_mark_eV": -0.6}}, "states_at_the_fermi_level_per_eV_per_atom": 0.4, "mean_states_per_eV_per_atom_in_ranges_from_the_fermi_level": {"−1.5 to 0 eV": 0.39, "−0.3 to 0 eV": 0.38, "0 to 0.3 eV": 0.41, "0 to 1.5 eV": 0.42}, "shares_at_the_fermi_level_percent": {"In 5p": 62, "In 5s": 24, "Ag 4d": 1, "the rest": 12}, "states_at_the_fermi_level_per_eV_per_atom_of_its_element": {"Ag 4d": 0.064, "In 5s": 0.13, "In 5p": 0.34}}, "ground_state": {"method": "r²SCAN", "program": "our DFT code", "energy_above_hull_meV_per_atom": 37, "magnetic_order": "none"}, "notes_on_the_results": {"notes": ["Within 1.5 eV of the Fermi level the density of states, per eV and atom and averaged over about 0.1 eV, is highest (0.47) at +1.00 eV. Within 1.5 eV of the Fermi level it is lowest (0.36) at −0.20 eV."]}, "run_times": {"this_property": ["Our DFT code, r²SCAN single point with density of states (11 atoms, 192 k-points, 1,176-point k-mesh for the density of states): 27 s on 16 vCPUs (AMD EPYC)."]}}